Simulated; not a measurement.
{"formula": "Sc3Co2Ga4", "space_group": "C2/m", "property": "altermagnetism and spin splitting", "method": {"name": "r²SCAN", "program": "dft", "known_error": "Its classing of a given order agreed with a second analysis for all 137 antiferromagnets in our tests, so it is as sure as the calculated order and structure."}, "notes": ["In the calculated order, spins are opposed in half of the Co–Co pairs at 3.07 Å and in all at 4.12 Å. The real crystal's pattern can be another.", "The remaining notes are on the crystal's structure and ground state.", "r²SCAN puts the magnetic metals Cr, Fe and Co too low in energy beside many of their compounds, so one that has been made can seem unstable, most of all where that element is among its competing phases.", "r²SCAN can give a metal moments that are too large, or that the real one lacks, and can choose the wrong order."], "caution": "The crystal's structure or ground state is in some doubt; see the notes after the results.", "structure": {"cell": {"a": 10.009, "b": 4.122, "c": 7.845, "beta": 109.78}, "sites": [["Sc", "2a", 0, 0, 0], ["Sc", "4i", 0.3629, 0, 0.3174], ["Co", "4i", 0.3217, 0, 0.6473], ["Ga", "4i", 0.0881, 0, 0.4048], ["Ga", "4i", 0.2814, 0, 0.9269]], "relaxed_in": "r²SCAN", "starting_structure": "a calculated one from the Alexandria database"}, "values": {"is_altermagnet": false, "largest_spin_moment_within_a_sphere_μB": 1.33}, "ground_state": {"method": "r²SCAN", "program": "dft", "energy_above_hull_meV_per_atom": 59, "magnetic_order": "antiferromagnetic"}, "notes_on_the_results": {"notes": ["It isn't an altermagnet, since a translation takes one spin's atoms to the other's, which makes the two spins' bands the same at every k-point. None of the orders that were searched is one.", "The remaining notes are on the crystal's structure and ground state.", "In its magnetic order, a distortion shifts atoms by up to 0.03 Å, which is averaged out in the structure that is given."]}}